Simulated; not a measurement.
{"material": "amorphous SiO₂/largely crystalline HfO₂ with an oxide layer of 75% Ge and 25% Be", "family": "dipole layers between amorphous silica and largely crystalline hafnia", "design": {"dopant": "Ge", "codopant": "Be", "share": 25}, "added_cations_1e14_per_cm2": {"Be": 1.81, "Ge": 5.44}, "method": "Learned potentials made this structure. NEP89 quenched the two films, and PET-MAD relaxed them, and then, with every mass set to 25 u, melted the middle of the stack at 5000 K, held it at 3200 K for 4.5 ps, cooled it to 1400 K in 9 ps and then to 100 K, and relaxed it. r²SCAN at 500 eV (PAW, Γ point, dipole correction) then relaxed it for up to 12 steps, towards 0.12 eV/Å. Atoms tagged 0 stayed where the potentials put them, and those tagged 2 moved as one body. The undoped stacks' and crystalline oxides' values were calculated beforehand in the DFT code, with the same PAW files. A threshold shift is the vacuum step of a blank, which is the same stack with a layer of HfO₂, less this stack's.", "check_against_measurements": "This method missed its check: for six elements, differences between mean shifts were 0.32 V off, where 0.25 was allowed and predicting no change gives 0.44. That supports a large change's direction, and not its size. The other quantities are unchecked. No measured shift was compared for Be. No measured shift was compared for Ge.", "limits": "There is no silicon channel, gate metal or fixed charge, and the layer was put at the interface by hand. The potentials have no explicit long-range electrostatics. PET-MAD's energies favour large dipoles more than r²SCAN's do, so it probably exaggerates differences between layers. The slab's free faces can set its gap. The melt's height is fixed by an assumed volume for each oxide, which the added thickness mostly repeats.", "note": "This is one small glass. Its step scatters from glass to glass by 0.6 to 1.2 V, depending on the layer, so only the mean of many is a prediction. A state's shares are as the DFT code divides it among the atoms, and another division would give other shares.", "zero_of_the_shifts": "The blank only adds HfO₂ to HfO₂, which should shift nothing, yet its vacuum step lies 0.26 ± 0.05 V from that of the stack with no layer, for an unknown cause. So the zero of these shifts is unsure by about that much, and those from the blank were mostly more negative than the measured ones. This layer's mean shift is negative from the blank and positive from the stack with no layer, so the calculation doesn't show which way it moves a threshold.", "threshold_shift_of_all_cells_V": {"mean": -0.013, "standard_error": 0.083, "cells": 125, "mean_from_the_stack_with_no_layer": 0.26}, "r2SCAN": {"vacuum_step_hafnia_less_silica_eV": -0.727, "slab_gap_eV": 3.646, "highest_filled_state_shares": {"O": 0.95, "Si": 0.0, "Hf": 0.05, "Ge": 0.0, "Be": 0.0}, "lowest_empty_state_shares": {"O": 0.58, "Si": 0.02, "Hf": 0.15, "Ge": 0.24, "Be": 0.01}, "threshold_shift_V": -0.563, "largest_force_left_eV_per_angstrom": 0.093, "dopants": {"Be": {"effective_coordination_number": 2.92, "oxygen_bond_angstrom": 1.534, "share_of_its_oxygens_on_Si": 0.4, "share_of_its_oxygens_on_Hf": 0.6}, "Ge": {"effective_coordination_number": 3.95, "oxygen_bond_angstrom": 1.749, "share_of_its_oxygens_on_Si": 0.36, "share_of_its_oxygens_on_Hf": 0.59}}, "Si_O_Si_bridges": 42, "oxygens_on_one_Si": 12, "O_O_bonds": 0}, "structure_from_the_learned_potentials": {"cell_angstrom": [10.5, 10.5, 29.0], "elements": "O O O Si O Si Si Si Si O O O Si O O Si O O Si O Si O O Si O Si O Si O Si O O O O O Si O O Si O Si O O O O O O Si O O O O O O O Si O Si Si Si Si O Si O O O O O Si O O O O Hf O Hf Hf O O O O O O O O O Hf Hf O O O Hf O Hf O O O O Hf O Hf O O O Hf O Hf Hf O O O O Hf Hf Hf O Hf Hf O Hf O O O Hf Hf Hf O O O Hf O Hf O O O O O O O O Hf O O O Ge O O Be Ge O Ge Ge O O O O O O O Ge O Be O O O Ge", "tags": "1010011110010111110000110000100011111101010100100001000111101011010101002212212212222111212111222221221121112122122111121111221212211121211112221111111111111111111111", "positions_angstrom": [[2.793, 5.233, 10.293], [8.64, 5.703, 7.727], [2.134, 9.762, 9.303], [5.654, 4.928, 6.918], [6.681, 10.021, 9.027], [6.096, 1.01, 9.314], [0.38, 5.734, 13.516], [2.684, 6.244, 11.523], [1.552, 4.774, 9.391], [6.353, 4.644, 8.364], [8.553, 8.902, 7.609], [3.111, 2.863, 11.368], [1.719, 0.686, 8.708], [8.137, 0.765, 12.249], [7.494, 6.093, 11.919], [9.142, 10.051, 11.765], [4.805, 0.899, 10.323], [8.273, 3.418, 12.244], [2.967, 1.622, 6.139], [2.766, 3.223, 5.828], [8.082, 9.222, 9.106], [2.188, 3.916, 8.197], [7.754, 7.823, 9.906], [1.493, 2.624, 11.153], [8.873, 7.211, 5.58], [7.969, 4.474, 8.574], [9.904, 9.843, 5.568], [2.728, 4.519, 6.782], [1.875, 5.83, 12.866], [0.227, 0.651, 6.109], [0.451, 7.987, 6.95], [4.494, 1.259, 5.646], [4.198, 4.15, 19.389], [9.134, 10.011, 10.117], [8.522, 4.62, 10.047], [2.782, 8.346, 9.571], [1.336, 1.459, 10.056], [6.159, 8.335, 12.001], [8.563, 2.838, 6.186], [3.532, 1.333, 15.942], [8.208, 5.837, 6.156], [7.195, 1.949, 10.107], [2.876, 1.287, 7.733], [5.948, 2.437, 12.342], [8.455, 3.114, 7.8], [5.592, 3.574, 6.052], [0.013, 6.98, 14.457], [9.53, 8.482, 6.396], [0.432, 0.506, 7.725], [6.58, 5.996, 6.109], [1.726, 0.815, 5.447], [2.021, 7.581, 10.818], [4.114, 5.325, 7.043], [0.811, 6.047, 8.736], [7.326, 1.817, 5.771], [7.541, 7.656, 11.513], [3.927, 1.014, 13.23], [3.569, 0.389, 14.647], [4.631, 8.008, 11.698], [1.43, 6.865, 7.484], [7.417, 2.132, 11.72], [1.761, 5.754, 6.333], [8.56, 4.898, 11.625], [0.711, 3.854, 10.397], [8.563, 4.352, 5.501], [3.826, 4.745, 16.397], [5.712, 1.647, 7.885], [4.279, 8.527, 10.2], [5.797, 2.002, 6.314], [8.644, 8.581, 12.261], [2.737, 7.598, 8.114], [9.898, 2.016, 5.805], [8.165, 3.122, 21.74], [9.638, 10.121, 23.124], [0.356, 8.488, 17.663], [9.64, 3.121, 23.124], [1.801, 8.371, 22.021], [0.845, 0.529, 17.426], [0.434, 4.869, 23.492], [2.914, 6.621, 21.736], [9.11, 5.626, 16.349], [5.635, 6.623, 21.542], [8.493, 1.372, 23.553], [3.242, 4.871, 23.55], [8.163, 6.624, 21.74], [9.92, 5.5, 12.233], [5.782, 3.104, 19.456], [9.582, 7.68, 16.094], [0.434, 8.372, 23.495], [1.648, 8.219, 19.875], [5.634, 10.121, 21.543], [2.498, 8.057, 17.657], [9.537, 2.112, 18.417], [0.159, 6.713, 19.351], [0.388, 3.12, 21.536], [5.682, 1.371, 23.499], [2.916, 3.121, 21.736], [8.494, 8.373, 23.553], [4.388, 3.12, 23.126], [1.771, 3.232, 17.902], [7.052, 1.372, 22.028], [3.241, 1.372, 23.55], [1.324, 6.29, 17.75], [2.14, 10.137, 14.488], [7.053, 4.872, 22.026], [6.223, 4.061, 15.004], [5.27, 10.311, 19.459], [0.761, 9.962, 19.322], [0.385, 10.12, 21.537], [1.543, 4.981, 19.913], [0.386, 6.622, 21.538], [8.495, 4.874, 23.552], [6.664, 9.773, 16.083], [7.05, 8.372, 22.03], [1.803, 4.869, 22.021], [1.483, 1.374, 19.843], [2.978, 5.07, 18.217], [2.692, 1.428, 17.762], [9.642, 4.906, 19.109], [4.385, 10.121, 23.127], [8.335, 10.041, 17.593], [2.915, 9.935, 18.512], [3.8, 6.881, 18.389], [7.83, 5.281, 18.103], [1.802, 1.372, 22.02], [9.639, 6.622, 23.124], [7.725, 8.223, 15.647], [5.683, 4.87, 23.497], [9.893, 9.748, 15.347], [4.386, 6.62, 23.127], [5.638, 3.12, 21.542], [9.574, 1.118, 16.709], [3.723, 8.608, 12.925], [6.835, 3.382, 17.643], [3.241, 8.371, 23.549], [9.629, 8.782, 19.887], [0.434, 1.372, 23.492], [7.228, 1.192, 15.75], [6.986, 4.737, 19.848], [6.661, 1.224, 19.887], [0.364, 3.242, 19.401], [2.913, 10.121, 21.737], [8.162, 10.122, 21.74], [5.682, 8.371, 23.502], [4.42, 1.817, 11.777], [0.181, 4.344, 14.441], [8.645, 7.216, 18.213], [0.386, 2.843, 13.923], [5.311, 5.411, 15.834], [8.89, 3.079, 15.913], [7.125, 2.939, 15.971], [4.046, 8.035, 14.553], [0.17, 1.626, 14.886], [6.313, 6.034, 17.093], [4.263, 6.439, 11.85], [4.779, 9.703, 14.995], [4.42, 1.552, 18.808], [2.821, 7.866, 15.718], [5.629, 9.594, 17.665], [0.469, 0.002, 14.193], [5.168, 6.714, 14.625], [9.62, 4.425, 15.619], [6.783, 8.749, 19.831], [0.071, 10.256, 12.507], [0.832, 2.438, 12.571], [8.216, 8.818, 18.888]]}, "structure_after_r2SCAN": {"cell_angstrom": [10.5, 10.5, 29.0], "elements": "O O O Si O Si Si Si Si O O O Si O O Si O O Si O Si O O Si O Si O Si O Si O O O O O Si O O Si O Si O O O O O O Si O O O O O O O Si O Si Si Si Si O Si O O O O O Si O O O O Hf O Hf Hf O O O O O O O O O Hf Hf O O O Hf O Hf O O O O Hf O Hf O O O Hf O Hf Hf O O O O Hf Hf Hf O Hf Hf O Hf O O O Hf Hf Hf O O O Hf O Hf O O O O O O O O Hf O O O Ge O O Be Ge O Ge Ge O O O O O O O Ge O Be O O O Ge", "tags": "1010011110010111110000110000100011111101010100100001000111101011010101002212212212222111212111222221221121112122122111121111221212211121211112221111111111111111111111", "positions_angstrom": [[2.802, 5.241, 10.275], [8.64, 5.703, 7.727], [2.133, 9.765, 9.296], [5.654, 4.928, 6.918], [6.681, 10.021, 9.027], [6.103, 1.012, 9.308], [0.403, 5.772, 13.47], [2.711, 6.261, 11.496], [1.556, 4.78, 9.386], [6.353, 4.644, 8.364], [8.553, 8.902, 7.609], [3.134, 2.892, 11.306], [1.719, 0.686, 8.708], [8.139, 0.78, 12.217], [7.521, 6.115, 11.934], [9.151, 10.075, 11.727], [4.816, 0.897, 10.31], [8.282, 3.435, 12.224], [2.967, 1.622, 6.139], [2.766, 3.223, 5.828], [8.082, 9.222, 9.106], [2.188, 3.916, 8.197], [7.774, 7.822, 9.902], [1.516, 2.639, 11.133], [8.873, 7.211, 5.58], [7.969, 4.474, 8.574], [9.904, 9.843, 5.568], [2.728, 4.519, 6.782], [1.909, 5.856, 12.844], [0.227, 0.651, 6.109], [0.451, 7.987, 6.95], [4.494, 1.259, 5.646], [4.104, 4.19, 19.196], [9.138, 10.025, 10.086], [8.519, 4.634, 10.042], [2.797, 8.359, 9.552], [1.337, 1.466, 10.047], [6.177, 8.366, 11.962], [8.563, 2.838, 6.186], [3.485, 1.391, 15.855], [8.208, 5.837, 6.156], [7.197, 1.968, 10.086], [2.876, 1.287, 7.733], [5.958, 2.448, 12.321], [8.455, 3.114, 7.8], [5.592, 3.574, 6.052], [0.001, 7.037, 14.362], [9.53, 8.482, 6.396], [0.432, 0.506, 7.725], [6.58, 5.996, 6.109], [1.726, 0.815, 5.447], [2.043, 7.592, 10.795], [4.114, 5.325, 7.043], [0.811, 6.047, 8.736], [7.326, 1.817, 5.771], [7.562, 7.673, 11.51], [3.912, 1.037, 13.166], [3.527, 0.429, 14.58], [4.656, 8.033, 11.635], [1.43, 6.865, 7.484], [7.423, 2.15, 11.698], [1.761, 5.754, 6.333], [8.576, 4.916, 11.616], [0.714, 3.856, 10.378], [8.563, 4.352, 5.501], [3.727, 4.793, 16.212], [5.712, 1.647, 7.885], [4.308, 8.53, 10.131], [5.797, 2.002, 6.314], [8.664, 8.609, 12.241], [2.737, 7.598, 8.114], [9.898, 2.016, 5.805], [8.083, 3.191, 21.587], [9.557, 10.19, 22.972], [0.266, 8.562, 17.512], [9.558, 3.19, 22.972], [1.719, 8.44, 21.869], [0.747, 0.602, 17.306], [0.352, 4.938, 23.339], [2.832, 6.69, 21.584], [9.032, 5.676, 16.212], [5.553, 6.692, 21.39], [8.411, 1.442, 23.4], [3.16, 4.94, 23.398], [8.081, 6.693, 21.588], [9.955, 5.512, 12.179], [5.696, 3.164, 19.301], [9.52, 7.735, 15.978], [0.352, 8.441, 23.342], [1.565, 8.272, 19.72], [5.552, 10.19, 21.391], [2.408, 8.12, 17.516], [9.447, 2.183, 18.286], [0.076, 6.769, 19.221], [0.306, 3.19, 21.384], [5.6, 1.44, 23.347], [2.834, 3.19, 21.584], [8.412, 8.442, 23.401], [4.306, 3.189, 22.974], [1.674, 3.3, 17.747], [6.97, 1.442, 21.876], [3.159, 1.441, 23.397], [1.231, 6.362, 17.605], [2.105, 10.177, 14.407], [6.971, 4.941, 21.874], [6.132, 4.104, 14.843], [5.198, 10.38, 19.326], [0.681, 10.029, 19.18], [0.303, 10.189, 21.385], [1.463, 5.049, 19.758], [0.304, 6.691, 21.385], [8.413, 4.943, 23.399], [6.609, 9.822, 15.968], [6.968, 8.442, 21.877], [1.722, 4.939, 21.869], [1.405, 1.45, 19.693], [2.892, 5.128, 18.037], [2.598, 1.496, 17.652], [9.554, 4.97, 18.97], [4.303, 10.19, 22.975], [8.248, 10.108, 17.458], [2.806, 9.996, 18.354], [3.712, 6.936, 18.221], [7.743, 5.341, 17.958], [1.72, 1.441, 21.868], [9.557, 6.691, 22.972], [7.661, 8.272, 15.53], [5.601, 4.94, 23.344], [9.813, 9.806, 15.22], [4.304, 6.689, 22.974], [5.556, 3.19, 21.39], [9.481, 1.188, 16.588], [3.707, 8.652, 12.813], [6.757, 3.429, 17.484], [3.159, 8.44, 23.396], [9.55, 8.847, 19.743], [0.352, 1.441, 23.34], [7.142, 1.244, 15.6], [6.9, 4.792, 19.695], [6.584, 1.289, 19.732], [0.28, 3.318, 19.257], [2.831, 10.191, 21.584], [8.08, 10.191, 21.588], [5.6, 8.44, 23.349], [4.432, 1.844, 11.74], [0.194, 4.394, 14.398], [8.554, 7.273, 18.08], [0.42, 2.901, 13.896], [5.23, 5.445, 15.68], [8.809, 3.135, 15.742], [7.043, 2.991, 15.806], [3.98, 8.077, 14.443], [0.158, 1.683, 14.822], [6.221, 6.07, 16.941], [4.294, 6.462, 11.789], [4.71, 9.732, 14.911], [4.322, 1.607, 18.702], [2.734, 7.887, 15.576], [5.556, 9.652, 17.535], [0.44, 0.064, 14.124], [5.108, 6.767, 14.494], [9.56, 4.474, 15.505], [6.711, 8.81, 19.692], [0.088, 10.31, 12.43], [0.88, 2.475, 12.559], [8.137, 8.88, 18.745]]}, "run_times": ["melt and quench of 2 cells with the learned potential PET-MAD, 64 runs (166 atoms): 2,776 to 7,722 s each on 4 vCPUs (AMD EPYC, Intel Xeon).", "r²SCAN relaxation, 128 runs (166 atoms): 108 to 814 s each on 16 vCPUs (AMD EPYC, Intel Xeon).", "HSE06 single point, 4 runs (166 atoms): 473 to 689 s each on 16 vCPUs (AMD EPYC)."]}